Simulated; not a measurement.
{"title": "SH* → S* + H*, at neighbouring atoms of two dimers in one row (Ge–SH and Ge–H) on Ge(001)-2×1", "sort": "decomposition of an adsorbed fragment", "process": "epitaxy on Ge from the vapour, or its doping, pretreatment or contamination", "equation": "SH* → S* + H*", "surface": "Ge(001)-2×1: rows of dimers, eight to a cell. It is clean but for the reacting site. The site is neighbouring atoms of two dimers in one row (Ge and Ge), of which the first bears SH and the second H. In the equation, * marks a group on the surface.", "series": [{"series": "decomposition of an adsorbed fragment, as the reaction changes (crystal: Ge; face: (001)-2×1; cover of the other sites: none; site: neighbouring atoms of two dimers in one row; other atom's group: H)", "what_changes": "the reaction", "here": "SH* → S* + H*, at neighbouring atoms of two dimers in one row (Ge–SH and Ge–H)"}, {"series": "decomposition of an adsorbed fragment, as the site changes (reaction: SH* → S* + H*; crystal: Ge; face: (001)-2×1; cover of the other sites: none; other atom's group: H)", "what_changes": "the site", "here": "at neighbouring atoms of two dimers in one row (Ge–SH and Ge–H)"}, {"series": "decomposition of an adsorbed fragment, as the crystal changes (reaction: SH* → S* + H*; face: (001)-2×1; cover of the other sites: none; site: neighbouring atoms of two dimers in one row; other atom's group: H)", "what_changes": "the crystal", "here": "Ge, at neighbouring atoms of two dimers in one row (Ge–SH and Ge–H)"}], "method": {"slab": "The slab has 7 atomic layers, and was built at the bulk's r²SCAN+rVV10 lattice constants. Its lowest two layers are held, as is the underside's ending of H. The top's reconstruction and cover were chosen, and weren't tested against others. For this record DFT relaxed all but the 64 held atoms of the slab's 147 (Ge₁₁₂H₃₄S), in a periodic cell of 16.00 by 16.00 Å at 90° (2.56 nm²) that is 25 Å high.", "dft": "Plane-wave PAW DFT in our DFT code, with a cutoff of 510 eV (around which the plane waves fade out), the single k-point (0.25, 0.25), Gaussian smearing of 0.02 eV and a dipole correction. Structures were converged on r²SCAN+rVV10's own forces, to 0.03 eV/Å unless a doubt says otherwise, by our optimiser, in which a learned potential only chooses the next point. Each energy is then a single point with a search for lower electronic states, magnetic ones included. The values in HSE06-D3(BJ), rev-vdW-DF2 and RPBE are such single points on r²SCAN+rVV10's structures, and not those methods' own minima or saddles. RPBE has no dispersion term, so can put a state that dispersion binds, as it does a large adsorbed molecule, far too high.", "search": "Paths were searched with the potential PET-MAD (PET-MAD-S 1.6, learned from r²SCAN without spin), with D3(BJ) added. From 11 choices of reacting atoms it relaxed 101 poses with the bonds half made, tried to climb from 15 of them to saddles, and drove the bonds from 10 other starts, and found 20 paths, repeats included. The choices were of these sorts: the group's H moves to a surface Ge atom that is bonded to its site, and its S atom bonds to a surface Ge atom that is bonded to its site; the group's H moves to a surface Ge atom that is bonded to its site, and its S atom bonds to a surface Ge atom that is two bonds from its site; the group's H moves to a surface Ge atom that is two bonds from its site, and its S atom bonds to a surface Ge atom that is bonded to its site; the group's H moves to a surface Ge atom that is three or more bonds from its site, and its S atom bonds to a surface Ge atom that is bonded to its site; the group's H moves to a surface Ge atom that is three or more bonds from its site, and its S atom bonds to a surface Ge atom that is two bonds from its site. 6 of the lowest paths were then tried in DFT. The record gives one that runs downhill from the gas if there is one, and otherwise the lowest, preferring those without side reactions. Each saddle has a negative curvature in DFT, and was followed down on both sides. A lower path, or another reaction altogether, may exist.", "zero_point_terms": "They are harmonic, from the vibrations of 10 atoms at and around the reacting bonds, with all the others held. Each is for r²SCAN+rVV10's own states, and needn't suit a method whose value is between others.", "warnings": "The optimiser's points go through the program's interface for dynamics, which can warn of a trajectory's energy whenever the search jumps to an unrelated structure. A real change of electronic state at a given structure shows against its single point, and is then listed as a doubt."}, "known_errors": ["This sort of step missed our check against measurements. Against a barrier that we estimated from the measured lifetime of SiH₃ on Si(001) and an assumed prefactor, with zero-point terms added and the lowest of our mechanisms, r²SCAN+rVV10 was 0.34 eV too low (36% of its size). On the same structures the error was 0.34 eV (37%) in HSE06-D3(BJ), 0.53 eV (56%) in rev-vdW-DF2, 0.40 eV (43%) in RPBE.", "In 94 random steps of this kind, a second search with two to four times the tries found a path more than 0.1 eV lower, or one with no barrier, in 6, where barriers averaged 1.0 eV. Six slower ones hadn't ended, and neither search can find a mechanism that wasn't among its routes.", "On our structures, mostly of non-metals, VASP's single points repeated 133 of r²SCAN+rVV10's barriers to 0.008 eV on average (1% of their mean size), and 159 reaction energies to 0.012 eV (1%). A finer k-mesh moved such values by under 0.01 eV on average (under 1%), and by 0.17 eV at most.", "Energies are electronic ones, extrapolated to no smearing, with no zero-point, thermal or entropy terms and no spin–orbit coupling. They hold for this slab and coverage, and the slab's size wasn't varied for this case."], "doubts": ["Some of these results are doubtful; see the notes after them."], "reacting_bonds": {"site_and_mechanism": "the group's H moves to a surface Ge atom that is bonded to its site, and its S atom bonds to a surface Ge atom that is two bonds from its site", "bonds_to_form": ["H147–Ge12", "S146–Ge7"], "bonds_to_break": ["S146–H147"]}, "outcome": "Two saddles were found on the path.", "values": [{"quantity": "barrier", "definition": "The energy of saddle 1 less that of the surface before the step. It's the path's largest rise from a minimum to a later saddle.", "eV": {"r²SCAN+rVV10": 1.14, "HSE06-D3(BJ)": 1.33, "rev-vdW-DF2": 1.13, "RPBE": 1.19}, "agreement": "The slab's 3 methods with dispersion span 0.20 eV, or 18% of r²SCAN+rVV10's value.", "zero_point_term_to_add_eV": {"r²SCAN+rVV10": -0.08}}, {"quantity": "reverse barrier", "definition": "The energy of saddle 1 less that of the path's end. It's the largest such rise on the way back from the path's end.", "eV": {"r²SCAN+rVV10": 0.85, "HSE06-D3(BJ)": 0.88, "rev-vdW-DF2": 0.84, "RPBE": 0.81}, "agreement": "The slab's 3 methods with dispersion span 0.04 eV, or 5% of r²SCAN+rVV10's value.", "zero_point_term_to_add_eV": {"r²SCAN+rVV10": -0.07}}, {"quantity": "reaction energy", "definition": "The energy of the path's end less that of the surface before the step. It's negative where the step releases energy. The product is the minimum in which this path ends, relaxed again from a start with unpaired spins, and may not be the lowest.", "eV": {"r²SCAN+rVV10": 0.28, "HSE06-D3(BJ)": 0.45, "rev-vdW-DF2": 0.3, "RPBE": 0.38}, "agreement": "The slab's 3 methods with dispersion agree on the sign, and span 0.17 eV, or 61% of r²SCAN+rVV10's value. RPBE, without dispersion, has the same sign as r²SCAN+rVV10.", "zero_point_term_to_add_eV": {"r²SCAN+rVV10": 0.0}}, {"quantity": "reaction energy to the lowest product found", "definition": "The same equation's energy, to the lowest product of a separate search over sites and conformers, which a learned potential proposed and DFT relaxed. No path to that product was calculated. This case's series take this value. Its route or site, before it relaxed: the group's H moves to a surface Ge atom that is two bonds from its site, and its S atom bonds to a surface Ge atom that is bonded to its site. In it Ge7 is bonded to H147, Ge23, Ge19 and Ge8; Ge12 is bonded to S146, Ge24, Ge28 and Ge11; S146 is bonded to Ge11 and Ge12; H147 is bonded to Ge7.", "eV": {"r²SCAN+rVV10": -0.18, "HSE06-D3(BJ)": 0.0, "rev-vdW-DF2": -0.02, "RPBE": 0.11}, "agreement": "The slab's 3 methods with dispersion span 0.18 eV, or 100% of r²SCAN+rVV10's value. RPBE, without dispersion, has the opposite sign to r²SCAN+rVV10."}], "rate_constants": {"about": "log₁₀ of rates in s⁻¹ over one saddle at one site, by harmonic transition-state theory. Each takes its method's energies, and r²SCAN+rVV10's quantum vibrations of the atoms that the zero-point terms cover, with those under 50 cm⁻¹ raised to that. The spread is that of the methods with dispersion. It isn't the whole error, since tunnelling, other paths, anharmonic motion and the other atoms' entropy are left out. None is given where a barrier is too low for the theory, or from a molecule that the method binds by under 3kT. They haven't been checked against measurements, and aren't rates of growth or etching.", "tables": [{"of": "From the surface before the step over saddle 1.", "rates": [{"celsius": 300, "log10_per_second": {"r²SCAN+rVV10": 2.9, "HSE06-D3(BJ)": 1.2, "rev-vdW-DF2": 2.9, "RPBE": 2.4}, "spread_in_decades": 1.7}, {"celsius": 400, "log10_per_second": {"r²SCAN+rVV10": 4.3, "HSE06-D3(BJ)": 2.8, "rev-vdW-DF2": 4.3, "RPBE": 3.9}, "spread_in_decades": 1.5}, {"celsius": 500, "log10_per_second": {"r²SCAN+rVV10": 5.3, "HSE06-D3(BJ)": 4.0, "rev-vdW-DF2": 5.3, "RPBE": 4.9}, "spread_in_decades": 1.3}]}, {"of": "Backwards from the path's end over saddle 1.", "rates": [{"celsius": 300, "log10_per_second": {"r²SCAN+rVV10": 6.4, "HSE06-D3(BJ)": 6.2, "rev-vdW-DF2": 6.6, "RPBE": 6.8}, "spread_in_decades": 0.4}, {"celsius": 400, "log10_per_second": {"r²SCAN+rVV10": 7.5, "HSE06-D3(BJ)": 7.3, "rev-vdW-DF2": 7.6, "RPBE": 7.8}, "spread_in_decades": 0.3}, {"celsius": 500, "log10_per_second": {"r²SCAN+rVV10": 8.3, "HSE06-D3(BJ)": 8.1, "rev-vdW-DF2": 8.4, "RPBE": 8.6}, "spread_in_decades": 0.3}]}]}, "states": {"about": "All of these are r²SCAN+rVV10's, unless a key names another method. An atom's number is its place in the cell, and a bonded neighbour is any atom within about 1.3 times the sum of the covalent radii, which at a saddle can be a mere contact. Energies count from the surface before the step, with any arriving gas far away. An imaginary wavenumber is from DFT's curvature along a direction that the optimiser's model gave, so its size is a lower limit. Stiff vibrations are the harmonic ones above 1300 cm⁻¹, of the atoms around the reacting bonds alone. Bader's charges are left out where their basins were doubtful, and on a slab with covalent bonds between like atoms, where their signs can mislead. Löwdin's are on another scale, and are too positive by the electrons that their orbitals miss, as their mean shows. A slab's gap and edges are those of the whole thin slab at its k-points, surface states and underside included, so they aren't the material's own. Those points omit Γ, so they can overstate even the slab's gap, and serve only to compare states. The dipole is the whole cell's, and is positive where its positive end is on top.", "in_order": [{"state": "the surface before the step", "is": "a minimum", "energy_eV": 0.0, "lengths_Å": {"H147–Ge12": 3.99, "S146–Ge7": 4.48, "S146–H147": 1.35}, "stiff_vibrations_per_cm": [2661], "bonded_neighbours_Å": {"Ge7": "Ge19 2.51, Ge8 2.52, Ge23 2.52", "Ge12": "Ge28 2.53, Ge24 2.53, Ge11 2.59", "S146": "H147 1.35, Ge11 2.26", "H147": "S146 1.35"}, "loewdin_charges_e": {"Ge7": -0.11, "Ge12": -0.09, "S146": -0.24, "H147": 0.16, "mean of all atoms": 0.03}, "gap_eV": {"r²SCAN+rVV10": 0.73, "HSE06-D3(BJ)": 1.08}, "band_edges_from_the_vacuum_eV": {"r²SCAN+rVV10": {"highest_filled": -5.19, "lowest_empty": -4.46}, "HSE06-D3(BJ)": {"highest_filled": -5.3, "lowest_empty": -4.23}}, "dipole_e_Å": -0.19}, {"state": "the path's start", "is": "a minimum", "energy_eV": 0.01, "lengths_Å": {"H147–Ge12": 3.31, "S146–Ge7": 4.37, "S146–H147": 1.34}}, {"state": "saddle 1", "is": "a saddle", "energy_eV": 1.14, "lengths_Å": {"H147–Ge12": 1.67, "S146–Ge7": 4.32, "S146–H147": 1.96}, "angles_deg": {"S146–H147–Ge12": 118, "H147–S146–Ge7": 89}, "imaginary_wavenumber_per_cm": 868, "stiff_vibrations_per_cm": [1434], "bonded_neighbours_Å": {"Ge7": "Ge23 2.53, Ge8 2.53, Ge19 2.53", "Ge12": "H147 1.67, Ge11 2.48, Ge24 2.49, Ge28 2.49", "S146": "Ge11 2.17", "H147": "Ge12 1.67"}, "loewdin_charges_e": {"Ge7": -0.04, "Ge12": 0.05, "S146": -0.36, "H147": 0.06, "mean of all atoms": 0.03}, "gap_eV": {"r²SCAN+rVV10": 0.57, "HSE06-D3(BJ)": 0.85}, "dipole_e_Å": -0.45}, {"state": "intermediate 1", "is": "a minimum", "energy_eV": 0.52, "lengths_Å": {"H147–Ge12": 1.54, "S146–Ge7": 4.37, "S146–H147": 4.0}}, {"state": "saddle 2", "is": "a saddle", "energy_eV": 0.65, "lengths_Å": {"H147–Ge12": 1.54, "S146–Ge7": 2.99, "S146–H147": 3.75}, "angles_deg": {"S146–H147–Ge12": 76, "H147–S146–Ge7": 95}, "imaginary_wavenumber_per_cm": 63, "stiff_vibrations_per_cm": [2063], "bonded_neighbours_Å": {"Ge7": "Ge23 2.52, Ge8 2.59, Ge19 2.69", "Ge12": "H147 1.54, Ge28 2.45, Ge24 2.46, Ge11 2.50", "S146": "Ge11 2.14", "H147": "Ge12 1.54"}, "loewdin_charges_e": {"Ge7": 0.05, "Ge12": 0.1, "S146": -0.4, "H147": -0.01, "mean of all atoms": 0.03}, "gap_eV": {"r²SCAN+rVV10": 0.53, "HSE06-D3(BJ)": 0.88}, "dipole_e_Å": -0.41}, {"state": "the path's end", "is": "a minimum", "energy_eV": 0.28, "lengths_Å": {"H147–Ge12": 1.54, "S146–Ge7": 2.37, "S146–H147": 3.91}, "stiff_vibrations_per_cm": [2062], "bonded_neighbours_Å": {"Ge7": "S146 2.37, Ge23 2.44, Ge8 2.58, Ge19 2.63", "Ge12": "H147 1.54, Ge28 2.45, Ge24 2.46, Ge11 2.50", "S146": "Ge11 2.31, Ge7 2.37", "H147": "Ge12 1.54"}, "loewdin_charges_e": {"Ge7": 0.23, "Ge12": 0.1, "S146": -0.28, "H147": -0.01, "mean of all atoms": 0.03}, "gap_eV": {"r²SCAN+rVV10": 0.57, "HSE06-D3(BJ)": 0.9}, "dipole_e_Å": -0.24}]}, "structures": {"about": "Positions in Å of the reacting groups and the atoms that hold them, with the vacuum along +z. The slab is periodic in its plane, so two bonded atoms may be printed a cell apart. The minima and saddles are r²SCAN+rVV10's.", "the path's start": "Ge7 8.60 4.05 15.74; Ge8 10.98 4.02 14.91; Ge11 8.84 7.97 15.36; Ge12 11.38 7.99 15.78; Ge19 8.07 2.18 14.14; Ge23 8.12 5.94 14.14; Ge24 11.89 6.15 14.13; Ge28 11.91 9.81 14.11; S146 7.83 8.02 17.39; H147 8.99 8.05 18.07", "saddle 1": "Ge7 8.58 4.03 15.78; Ge8 10.96 3.99 14.95; Ge11 8.68 7.96 15.36; Ge12 11.15 8.00 15.46; Ge19 8.07 2.18 14.14; Ge23 8.08 5.90 14.16; Ge24 11.93 6.05 14.13; Ge28 11.94 9.92 14.08; S146 8.82 7.98 17.52; H147 10.73 8.02 17.08", "saddle 2": "Ge7 8.47 4.40 15.95; Ge8 10.87 4.06 15.03; Ge11 8.71 7.87 15.42; Ge12 11.20 8.02 15.32; Ge19 8.03 2.35 14.26; Ge23 8.13 5.97 14.01; Ge24 11.92 6.04 14.06; Ge28 11.93 9.98 14.03; S146 8.27 7.04 17.34; H147 11.84 8.02 16.72", "the path's end": "Ge7 9.00 4.47 15.37; Ge8 11.51 4.07 15.81; Ge11 8.79 7.68 15.29; Ge12 11.28 7.89 15.29; Ge19 8.02 2.26 14.34; Ge23 8.20 6.00 13.65; Ge24 11.91 5.85 14.08; Ge28 11.93 9.92 14.07; S146 8.34 6.12 16.94; H147 11.79 7.94 16.73"}, "notes_on_the_results": {"doubts": ["A further relaxation, which began with an unpaired electron on each lone dangling bond, lowered the path's end by 0.31 eV in r²SCAN+rVV10, and the values use that form. The way to it wasn't calculated, and any other state with two such bonds may be too high by about as much."]}, "run_times": ["relaxations with the learned potential PET-MAD and D3(BJ) (147 atoms): 61 s on 8 vCPUs (Intel Xeon).", "r²SCAN+rVV10 relaxation in our DFT code, with the learned potential PET-MAD choosing the steps, 14 runs (147 to 149 atoms): 112 to 1,682 s each on 16 vCPUs (AMD EPYC, Intel Xeon).", "r²SCAN+rVV10 single point in our DFT code, with a search for lower electronic states, 14 runs (147 atoms): 265 to 1,338 s each on 16 vCPUs (AMD EPYC, AMD EPYC 9755, Intel Xeon, Intel Xeon Platinum 8259CL).", "search for the step's paths with the learned potential PET-MAD and D3(BJ) (147 atoms): 1,017 s on 16 vCPUs (AMD EPYC).", "r²SCAN+rVV10 search for saddles and their ends in our DFT code, with the learned potential PET-MAD choosing the steps (147 atoms): 5,310 s on 16 vCPUs (AMD EPYC).", "rev-vdW-DF2 single point in our DFT code, with a search for lower electronic states, 2 runs (147 atoms): 257 to 258 s each on 16 vCPUs (Intel Xeon, Intel Xeon 6975P-C).", "RPBE single point in our DFT code, with a search for lower electronic states, 2 runs (147 atoms): 190 to 276 s each on 16 vCPUs (AMD EPYC 9755, Intel Xeon).", "HSE06-D3(BJ) single point in our DFT code, with a search for lower electronic states, 2 runs (147 atoms): 37 to 39 s each on one H100.", "rev-vdW-DF2 single points on 3 structures in our DFT code, with a search for lower electronic states (147 atoms): 666 s on 16 vCPUs (Intel Xeon).", "RPBE single points on 3 structures in our DFT code, with a search for lower electronic states (147 atoms): 453 s on 16 vCPUs (AMD EPYC).", "HSE06-D3(BJ) single points on 3 structures in our DFT code, with a search for lower electronic states (147 atoms): 118 s on one H100.", "r²SCAN+rVV10 force constants by finite differences in our DFT code, 4 runs (147 atoms): 1,749 to 2,216 s each on 16 vCPUs (AMD EPYC, Intel Xeon).", "search for the lowest product with the learned potential PET-MAD and D3(BJ) (147 atoms): 460 s on 16 vCPUs (AMD EPYC)."]}